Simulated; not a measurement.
{"formula": "Sr3NiIrO6", "space_group": "R-3c", "property": "shifts of the vibrations at Γ with pressure", "method": {"name": "harmonic modes at Γ, from force constants by displacements in r²SCAN+U, in cells with 1% less and more volume, with the shape and atoms relaxed, in the same magnetic order", "program": "The DFT code, with our own scripts for the modes and their slopes", "known_error": "We haven't tested a magnet's slopes against measurement, but in 14 insulators without moments, half of 62 measured slopes, all under 10 cm⁻¹ per GPa, were met within 0.4."}, "notes": ["A Grüneisen parameter is −d ln ν/d ln V, and a slope is that times the frequency over the bulk modulus, both at zero pressure and 0 K.", "In our tests, two codes' Grüneisen parameters differed by up to 0.15 for lines above 170 cm⁻¹, and mostly by up to 0.4 for those from 90 to 150, and none under 90 was compared. For a line near 90 cm⁻¹ that pressure softens fast, they were −5.9 and −4.4.", "Polar modes are taken at their transverse frequencies.", "In our tests on 20 non-magnetic metals in r²SCAN, 1.5 times the k-points along each axis changed the highest line's Grüneisen parameter by 3% or less in 18, and by 10 and 14% in the other two.", "The magnetic order lowers the symmetry, and so splits some lines. Their means are given.", "The k-points can move a metal's low modes far: in our tests a denser mesh raised one by half in one metal, and made a large imaginary one real in another.", "The values leave out spin–orbit coupling.", "The remaining notes are on the crystal's structure and ground state.", "The ground state's two gaps alone don't show whether spin–orbit coupling has inverted the bands.", "The magnetic orders were compared without spin–orbit coupling, which is strong on Ir, and can change which is lowest.", "r²SCAN+U can choose the wrong magnetic order, or give one to a crystal that really has none."], "caution": "The crystal's structure or ground state is in some doubt; see the notes after the results.", "structure": {"cell": {"a": 9.587, "c": 11.2}, "sites": [["Sr", "18e", 0.3641, 0, 0.25], ["Ni", "6a", 0, 0, 0.25], ["Ir", "6b", 0, 0, 0], ["O", "36f", 0.0247, 0.1735, 0.3856]], "relaxed_in": "r²SCAN+U (U = 2.4 eV on Ni)", "starting_structure": "a calculated one from the Materials Project"}, "values": {"highest_mode_slope_cm-1_per_GPa": 4.6, "highest_mode_gruneisen_parameter": 0.86, "least_gruneisen_parameter_of_modes_from_50_cm-1": 0.64, "modes": [{"frequency_cm-1": 108, "symmetry": "Eg", "allowed_in": "Raman", "gruneisen_parameter": 2.3, "slope_cm-1_per_GPa": 2.0, "kinetic_energy_and_motion": "Sr 55%, Ni 41%"}, {"frequency_cm-1": 113, "symmetry": "A2u", "allowed_in": "infrared", "gruneisen_parameter": 2.3, "slope_cm-1_per_GPa": 2.1, "kinetic_energy_and_motion": "Sr 62%, Ir 21%"}, {"frequency_cm-1": 116, "symmetry": "A2g", "allowed_in": "neither Raman nor infrared", "gruneisen_parameter": 1.9, "slope_cm-1_per_GPa": 1.8, "kinetic_energy_and_motion": "Sr 96%"}, {"frequency_cm-1": 119, "symmetry": "Eu", "allowed_in": "infrared", "gruneisen_parameter": 1.9, "slope_cm-1_per_GPa": 1.9, "kinetic_energy_and_motion": "Sr 94%"}, {"frequency_cm-1": 122, "symmetry": "A1g", "allowed_in": "Raman", "gruneisen_parameter": 2.3, "slope_cm-1_per_GPa": 2.3, "kinetic_energy_and_motion": "Sr 100%"}, {"frequency_cm-1": 125, "symmetry": "Eu", "allowed_in": "infrared", "gruneisen_parameter": 0.9, "slope_cm-1_per_GPa": 1.0, "kinetic_energy_and_motion": "Ir 70%, Sr 16%"}, {"frequency_cm-1": 130, "symmetry": "Eg", "allowed_in": "Raman", "gruneisen_parameter": 1.3, "slope_cm-1_per_GPa": 1.4, "kinetic_energy_and_motion": "Sr 73%, Ni 25%"}, {"frequency_cm-1": 134, "symmetry": "A2u", "allowed_in": "infrared", "gruneisen_parameter": 3.0, "slope_cm-1_per_GPa": 3.3, "kinetic_energy_and_motion": "Sr 85%"}, {"frequency_cm-1": 136, "symmetry": "Eu", "allowed_in": "infrared", "gruneisen_parameter": 2.1, "slope_cm-1_per_GPa": 2.4, "kinetic_energy_and_motion": "Ni 68%, Ir 25%"}, {"frequency_cm-1": 150, "symmetry": "A1u", "allowed_in": "neither Raman nor infrared", "gruneisen_parameter": 1.1, "slope_cm-1_per_GPa": 1.3, "kinetic_energy_and_motion": "Sr 50%, Ir 42%"}, {"frequency_cm-1": 162, "symmetry": "Eg", "allowed_in": "Raman", "gruneisen_parameter": 1.9, "slope_cm-1_per_GPa": 2.6, "kinetic_energy_and_motion": "Sr 84%"}, {"frequency_cm-1": 164, "symmetry": "A2g", "allowed_in": "neither Raman nor infrared", "gruneisen_parameter": 1.6, "slope_cm-1_per_GPa": 2.1, "kinetic_energy_and_motion": "Sr 86%"}, {"frequency_cm-1": 169, "symmetry": "Eu", "allowed_in": "infrared", "gruneisen_parameter": 2.2, "slope_cm-1_per_GPa": 3.0, "kinetic_energy_and_motion": "Sr 60%, Ir 18%, Ni 15%"}, {"frequency_cm-1": 185, "symmetry": "Eg", "allowed_in": "Raman", "gruneisen_parameter": 2.37, "slope_cm-1_per_GPa": 3.6, "kinetic_energy_and_motion": "Sr 48%, O 45%"}, {"frequency_cm-1": 188, "symmetry": "Eu", "allowed_in": "infrared", "gruneisen_parameter": 2.34, "slope_cm-1_per_GPa": 3.7, "kinetic_energy_and_motion": "Sr 79%"}, {"frequency_cm-1": 193, "symmetry": "A1u", "allowed_in": "neither Raman nor infrared", "gruneisen_parameter": 1.74, "slope_cm-1_per_GPa": 2.8, "kinetic_energy_and_motion": "Sr 49%, Ir 41%"}, {"frequency_cm-1": 203, "symmetry": "Eg", "allowed_in": "Raman", "gruneisen_parameter": 3.3, "slope_cm-1_per_GPa": 5.6, "kinetic_energy_and_motion": "O 86%"}, {"frequency_cm-1": 207, "symmetry": "A2g", "allowed_in": "neither Raman nor infrared", "gruneisen_parameter": 1.97, "slope_cm-1_per_GPa": 3.4, "kinetic_energy_and_motion": "Ni 86%"}, {"frequency_cm-1": 213, "symmetry": "Eg", "allowed_in": "Raman", "gruneisen_parameter": 1.94, "slope_cm-1_per_GPa": 3.4, "kinetic_energy_and_motion": "O 63%, Sr 32%"}, {"frequency_cm-1": 216, "symmetry": "A2g", "allowed_in": "neither Raman nor infrared", "gruneisen_parameter": 2.85, "slope_cm-1_per_GPa": 5.1, "kinetic_energy_and_motion": "O 97%"}, {"frequency_cm-1": 219, "symmetry": "A2u", "allowed_in": "infrared", "gruneisen_parameter": 3.22, "slope_cm-1_per_GPa": 5.8, "kinetic_energy_and_motion": "Ni 62%, O 20%"}, {"frequency_cm-1": 245, "symmetry": "A1g", "allowed_in": "Raman", "gruneisen_parameter": 2.38, "slope_cm-1_per_GPa": 4.8, "kinetic_energy_and_motion": "O 100%"}, {"frequency_cm-1": 276, "symmetry": "A2u", "allowed_in": "infrared", "gruneisen_parameter": 1.81, "slope_cm-1_per_GPa": 4.2, "kinetic_energy_and_motion": "O 96%"}, {"frequency_cm-1": 287, "symmetry": "A2g", "allowed_in": "neither Raman nor infrared", "gruneisen_parameter": 1.23, "slope_cm-1_per_GPa": 2.9, "kinetic_energy_and_motion": "O 98%"}, {"frequency_cm-1": 295, "symmetry": "Eu", "allowed_in": "infrared", "gruneisen_parameter": 1.27, "slope_cm-1_per_GPa": 3.1, "kinetic_energy_and_motion": "O 93%"}, {"frequency_cm-1": 308, "symmetry": "Eu", "allowed_in": "infrared", "gruneisen_parameter": 1.34, "slope_cm-1_per_GPa": 3.4, "kinetic_energy_and_motion": "O 94%"}, {"frequency_cm-1": 309, "symmetry": "A1u", "allowed_in": "neither Raman nor infrared", "gruneisen_parameter": 1.4, "slope_cm-1_per_GPa": 3.6, "kinetic_energy_and_motion": "O 99%"}, {"frequency_cm-1": 340, "symmetry": "Eg", "allowed_in": "Raman", "gruneisen_parameter": 1.19, "slope_cm-1_per_GPa": 3.4, "kinetic_energy_and_motion": "O 99%"}, {"frequency_cm-1": 358, "symmetry": "A2u", "allowed_in": "infrared", "gruneisen_parameter": 0.66, "slope_cm-1_per_GPa": 2.0, "kinetic_energy_and_motion": "O 76%, Ir 21%"}, {"frequency_cm-1": 367, "symmetry": "Eg", "allowed_in": "Raman", "gruneisen_parameter": 1.03, "slope_cm-1_per_GPa": 3.1, "kinetic_energy_and_motion": "O 98%"}, {"frequency_cm-1": 374, "symmetry": "Eu", "allowed_in": "infrared", "gruneisen_parameter": 1.05, "slope_cm-1_per_GPa": 3.3, "kinetic_energy_and_motion": "O 96%"}, {"frequency_cm-1": 386, "symmetry": "Eu", "allowed_in": "infrared", "gruneisen_parameter": 0.98, "slope_cm-1_per_GPa": 3.1, "kinetic_energy_and_motion": "O 92%"}, {"frequency_cm-1": 416, "symmetry": "A1g", "allowed_in": "Raman", "gruneisen_parameter": 1.0, "slope_cm-1_per_GPa": 3.5, "kinetic_energy_and_motion": "O 100%"}, {"frequency_cm-1": 462, "symmetry": "A1u", "allowed_in": "neither Raman nor infrared", "gruneisen_parameter": 0.88, "slope_cm-1_per_GPa": 3.4, "kinetic_energy_and_motion": "O 94%"}, {"frequency_cm-1": 516, "symmetry": "Eu", "allowed_in": "infrared", "gruneisen_parameter": 1.19, "slope_cm-1_per_GPa": 5.1, "kinetic_energy_and_motion": "O 90%; stretches Ir–O"}, {"frequency_cm-1": 526, "symmetry": "A2u", "allowed_in": "infrared", "gruneisen_parameter": 1.24, "slope_cm-1_per_GPa": 5.4, "kinetic_energy_and_motion": "O 87%; stretches Ir–O"}, {"frequency_cm-1": 555, "symmetry": "Eu", "allowed_in": "infrared", "gruneisen_parameter": 1.11, "slope_cm-1_per_GPa": 5.1, "kinetic_energy_and_motion": "O 91%; stretches Ir–O"}, {"frequency_cm-1": 557, "symmetry": "A1u", "allowed_in": "neither Raman nor infrared", "gruneisen_parameter": 1.12, "slope_cm-1_per_GPa": 5.2, "kinetic_energy_and_motion": "O 90%; stretches Ir–O"}, {"frequency_cm-1": 574, "symmetry": "Eg", "allowed_in": "Raman", "gruneisen_parameter": 0.93, "slope_cm-1_per_GPa": 4.5, "kinetic_energy_and_motion": "O 100%; stretches Ir–O"}, {"frequency_cm-1": 575, "symmetry": "A2g", "allowed_in": "neither Raman nor infrared", "gruneisen_parameter": 0.64, "slope_cm-1_per_GPa": 3.0, "kinetic_energy_and_motion": "O 100%; stretches Ir–O"}, {"frequency_cm-1": 602, "symmetry": "Eg", "allowed_in": "Raman", "gruneisen_parameter": 0.89, "slope_cm-1_per_GPa": 4.5, "kinetic_energy_and_motion": "O 100%; stretches Ir–O"}, {"frequency_cm-1": 649, "symmetry": "A1g", "allowed_in": "Raman", "gruneisen_parameter": 0.86, "slope_cm-1_per_GPa": 4.6, "kinetic_energy_and_motion": "O 100%; stretches Ir–O"}], "bulk_modulus_GPa": 120, "percent_change_of_axes_for_1_percent_of_volume": {"a": 0.35, "c": 0.3}}, "ground_state": {"method": "r²SCAN+U", "program": "dft", "energy_above_hull_meV_per_atom": 10, "magnetic_order": "ferrimagnetic", "kind_of_order_is_decided_in_this_method": false}, "notes_on_the_results": {"notes": ["A separate calculation of its harmonic spectrum, by frozen waves, found no imaginary mode at its own wavevectors.", "The remaining notes are on the crystal's structure and ground state.", "The magnetic order is undecided, since the lowest states are too close to rank with confidence.", "The gap depends on the order: in r²SCAN+U and on the same k-points, another state, with opposed spins and no net moment, has a gap that is 0.11 eV wider.", "In its magnetic order, a distortion strains the crystal by up to 1.0% and shifts atoms by up to 0.06 Å, which is averaged out in the structure that is given.", "The crystal has moments on Ir, which has no U, and in our tests on such compounds so narrow a gap in r²SCAN+U was typically a seventh of HSE06's."]}, "run_times": {"this_property": ["r²SCAN+U relaxation in a fixed cell, 7 runs (22 atoms, 128 k-points, spin-polarised): from 36 s (1 step) to 83 s (6 steps) on 16 vCPUs, summing to 7.0 min.", "r²SCAN+U finite-difference Γ-point phonons with their ground state, 3 runs (22 atoms, 320 k-points, spin-polarised): 2.2 to 2.6 h each on 16 vCPUs (AMD EPYC), summing to 7.1 h.", "Together these used 115 vCPU-hours."]}}